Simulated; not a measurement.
{"formula": "C20H22CuO4", "space_group": "P-1", "property": "band gap", "method": {"name": "HSE06, without phonons or spin–orbit coupling", "program": "dft", "known_error": "In our tests on nine magnetic oxides of copper, HSE06's gap was always wider than the measured one, by 1.4 eV on average."}, "notes": ["The least direct gap is taken within one spin.", "HSE06's band edges were sought on its k-mesh, at points where the ground state's bands lie at or near their edges, and where its own levels pointed to a narrower gap. So a place that symmetry doesn't fix is usually taken from those bands, and is only rough.", "Excitations within a partly filled d shell can absorb light far below this gap.", "Coordinates of k are in the reciprocal axes of the conventional cell.", "The remaining notes are on the crystal's structure and ground state.", "r²SCAN binds monovalent Cu in oxides too weakly against divalent Cu and the metal, by about 0.1 eV for each Cu atom in our test against measurement. So it makes Cu₂O unstable against CuO and Cu, though the real one is stable.", "r²SCAN+rVV10 can choose the wrong magnetic order, or give one to a crystal that really has none."], "caution": "The crystal's structure or ground state is in some doubt; see the notes after the results.", "structure": {"cell": {"a": 4.944, "b": 6.943, "c": 13.443, "alpha": 77.75, "beta": 85.51, "gamma": 69.62}, "sites": [["Cu", "1a", 0, 0, 0], ["H", "2i", 0.1042, 0.1134, 0.6183], ["H", "2i", 0.08, 0.6071, 0.2728], ["H", "2i", 0.1746, 0.5304, 0.836], ["H", "2i", 0.0772, 0.5096, 0.4062], ["H", "2i", 0.2039, 0.8076, 0.7073], ["H", "2i", 0.196, 0.4877, 0.0501], ["H", "2i", 0.2283, 0.711, 0.5267], ["H", "2i", 0.2679, 0.9558, 0.4729], ["H", "2i", 0.4033, 0.5049, 0.3429], ["H", "2i", 0.4094, 0.2795, 0.7412], ["H", "2i", 0.4727, 0.2789, 0.5527], ["C", "2i", -0.0056, 0.1617, 0.2482], ["C", "2i", 0.0114, 0.3261, 0.1714], ["C", "2i", 0.1257, 0.815, 0.3656], ["C", "2i", 0.1738, 0.5969, 0.3452], ["C", "2i", 0.1978, 0.9611, 0.2746], ["C", "2i", 0.2283, 0.3379, 0.101], ["C", "2i", 0.2969, 0.8006, 0.4587], ["C", "2i", 0.4031, 0.0319, 0.857], ["C", "2i", 0.4623, 0.8816, 0.2274], ["C", "2i", 0.5129, 0.8179, 0.9166], ["O", "2i", 0.1565, 0.147, 0.8868], ["O", "2i", 0.3499, 0.7748, 0.9913]], "relaxed_in": "r²SCAN+rVV10", "starting_structure": "a measured one from the Crystallography Open Database"}, "values": {"band_gap_eV": 2.97, "gap_type": "between opposite spins", "valence_top_at": "near k = (0.36, 0.03, 0.21)", "conduction_bottom_at": "zone-boundary point k = (0.5, 0.5, 0)", "least_direct_gap_eV": 3.05, "least_direct_gap_at": "zone-boundary point k = (0.5, 0.5, 0)", "sizes_of_the_largest_moments_within_atomic_spheres_μB": {"Cu": 0.75}}, "ground_state": {"method": "r²SCAN+rVV10", "program": "dft", "energy_above_hull_meV_per_atom": 184, "band_gap_eV": 1.87, "magnetic_order": "ferromagnetic", "kind_of_order_is_decided_in_this_method": false}, "notes_on_the_results": {"notes": ["The valence top is in the minority spin, and the conduction bottom in the other.", "The remaining notes are on the crystal's structure and ground state.", "Its volume ends 8% smaller than in the measured structure from which it began. The calculation leaves out thermal and zero-point expansion.", "The magnetic order is undecided, since the lowest states are too close to rank with confidence."]}, "run_times": {"this_property": ["HSE06 single point with band energies (47 atoms, 24 k-points, bands at 6 k-points, spin-polarised): 51 s on 32 vCPUs (AMD EPYC)."]}}